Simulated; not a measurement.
{"formula": "Sr2AgGe3", "space_group": "Fmmm", "property": "plasma frequency and Fermi velocity", "method": {"name": "r²SCAN", "program": "The DFT code and BoltzTraP2 26.3.1", "known_error": "In our tests on 28 metals, its plasma frequencies missed the measured ones by 13% in the median and were mostly too high, most of all in the magnets Fe and FeSn, at 1.7 and 2.6 times the measured."}, "notes": ["BoltzTraP2 interpolated the bands from 129 irreducible k-points. The sums over the Fermi surface are at 300 K, without spin–orbit coupling. The plasma frequency is Drude's, unscreened. All electrons are taken to have one mean free path λ, which isn't calculated. Correlations that make electrons heavier are left out."], "structure": {"cell": {"a": 8.702, "b": 9.263, "c": 15.034}, "sites": [["Sr", "8f", 0.25, 0.25, 0.25], ["Sr", "8h", 0, 0.246, 0], ["Ag", "8i", 0, 0, 0.3337], ["Ge", "8i", 0, 0, 0.164], ["Ge", "16n", 0.2471, 0, 0.0819]], "relaxed_in": "r²SCAN", "starting_structure": "a calculated one, made by putting other elements into a structure from the Materials Project or the Crystallography Open Database and relaxing it with the learned potential PET-OMat"}, "values": {"plasma_frequency_eV": 1.62, "rms_fermi_velocity_1e5_m_per_s": 4.35, "resistivity_times_mean_free_path_1e-16_ohm_m2": 83.3, "lowest_plasma_frequency_eV": 1.29, "highest_plasma_frequency_eV": 1.93, "resistivity_times_mean_free_path_along_best_axis_1e-16_ohm_m2": 61.7, "resistivity_times_mean_free_path_along_worst_axis_1e-16_ohm_m2": 146}, "ground_state": {"method": "r²SCAN", "program": "dft", "energy_above_hull_meV_per_atom": 0, "magnetic_order": "none"}, "notes_on_the_results": {"notes": ["The plasma frequency is 1.93 eV along a, 1.59 along c and 1.29 along b, with a root mean square of 1.62. On their own k-mesh, these sums have 0.13 states per eV and atom at the Fermi level.", "The resistivity times λ is 61.7 × 10⁻¹⁶ Ω m² along a, 77.2 along c and 146 along b, with a harmonic mean of 83.3."]}, "run_times": {"this_property": ["r²SCAN single point with band energies, 3 runs (12 atoms, 144 k-points): from 10 s (bands at 50 k-points) to 28 s (bands at 320 k-points) on 16 vCPUs (AMD EPYC), summing to 54 s.", "BoltzTraP2, band interpolation and Boltzmann transport, 2 runs (12 atoms, 6 bands): 2 s (50 irreducible k-points) and 3 s (129 irreducible k-points) on 4 vCPUs (AMD EPYC).", "Together these used 15 vCPU-minutes."]}}